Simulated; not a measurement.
{"formula": "Cs2SnBrCl3", "space_group": "I4mm", "property": "effective masses", "method": {"name": "r²SCAN+rVV10 without spin–orbit coupling or phonons, as the bare bands' conductivity masses, averaged over each edge's carriers at 300 K", "program": "The DFT code and BoltzTraP2 26.3.1", "known_error": "In our tests against HSE06 with spin–orbit coupling, r²SCAN's mean masses were 8% off for the electrons of 12 semiconductors and 13% off for the holes of nine, which were mostly too light."}, "notes": ["A carrier's mass is the harmonic mean over directions.", "The distance to the next band is the least at one k-point, among the states within 0.1 eV of the edge.", "Spin–orbit coupling on its heavy atoms can change the masses markedly.", "Values are capped at 50 mₑ. A heavier mass is only rough, and the interpolation's noise can make it far too light.", "Coordinates of k are in the reciprocal axes of the conventional cell.", "The remaining notes are on the crystal's structure and ground state.", "The gap of a halide in r²SCAN+rVV10 is typically 25 to 35% too narrow, by our tests.", "With spin–orbit coupling a gap in r²SCAN+rVV10 is usually too narrow, so it needn't be nearer the real one than the gap without."], "structure": {"cell": {"a": 5.498, "c": 17.568}, "sites": [["Cs", "2a", 0, 0, 0], ["Cs", "2a", 0, 0, 0.2764], ["Sn", "2a", 0, 0, 0.6309], ["Br", "2a", 0, 0, 0.8017], ["Cl", "2a", 0, 0, 0.4738], ["Cl", "4b", 0, 0.5, 0.1336]], "relaxed_in": "r²SCAN+rVV10", "starting_structure": "a calculated one from the Open Quantum Materials Database"}, "values": {"electron_mass_mₑ": 0.35, "electron_masses_by_direction_mₑ": {"in the ab plane": 0.24, "along c": 4.2}, "electron_density_of_states_mass_mₑ": 0.83, "effective_density_of_conduction_states_at_300_K_per_cm3": 1.9e+19, "conduction_bottom_at": "zone-boundary point k = (0.5, 0.5, 0)", "distance_to_the_next_conduction_band_eV": 0.0, "hole_mass_mₑ": 0.22, "hole_masses_by_direction_mₑ": {"in the ab plane": 0.15, "along c": "over 50"}, "hole_density_of_states_mass_mₑ": 0.77, "effective_density_of_valence_states_at_300_K_per_cm3": 1.7e+19, "valence_top_at": "zone-boundary point k = (0.5, 0.5, 0)", "distance_to_the_next_valence_band_eV": 2.5}, "ground_state": {"method": "r²SCAN+rVV10", "program": "dft", "energy_above_hull_meV_per_atom": 24, "magnetic_order": "none"}, "notes_on_the_results": {"notes": ["Holes, whose edge lies at the zone-boundary point k = (0.5, 0.5, 0): 0.15 mₑ in the ab plane and 8400 along c, with a harmonic mean of 0.22. Their density-of-states mass, with all bands and valleys, is 0.77 mₑ. At the edge's own wavevector, the next band lies 2.60 eV lower. Among the states within 0.1 eV of the edge, that vertical distance falls to about 2.50 eV."]}, "run_times": {"this_property": ["r²SCAN+rVV10 single point with band energies, 2 runs (7 atoms, 36 k-points): 12 s (bands at 1 k-point) and 16 s (bands at 30 k-points) on 4 vCPUs (Intel Xeon).", "r²SCAN+rVV10 single point with band energies, 5 runs (7 atoms, 36 k-points): from 9 s (bands at 101 k-points) to 25 s (bands at 320 k-points) on 16 vCPUs (Intel Xeon), summing to 82 s.", "BoltzTraP2, band interpolation and Boltzmann transport (7 atoms, 3 bands, 529 irreducible k-points): 13 s on 4 vCPUs (AMD EPYC).", "Together these used 25 vCPU-minutes."]}}